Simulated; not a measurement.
{"formula": "YFePoO6", "space_group": "P-31c", "property": "electric field gradients and quadrupole couplings", "method": {"name": "r²SCAN+U (U = 2.5 eV on Fe)", "program": "dft", "known_error": "In our tests on 74 crystals, none a known magnet or with a U, 83 quadrupole couplings lay typically 10% from the measured ones, but small ones can be far off, and in four salts with nearly degenerate d orbitals Fe's Mössbauer splittings were mostly 1.6 to 3 times too large."}, "notes": ["The gradients are for atoms at rest. Vzz is the tensor's principal value of largest size. A coupling is the size of eQVzz/h, for the isotope's tabulated quadrupole moment Q (Stone, IAEA, INDC(NDS)-0833, 2021).", "Spin–orbit coupling is left out, which can move the gradients at and beside Po. In our tests it moved some heavy elements' by next to nothing, and Bi's in Bi₂Se₃ by over half.", "We haven't compared a gradient at Po with measurement, so the known error doesn't cover it.", "The gradients are those of the magnetic state, whose order, uneven filling of the orbitals or slight distortion can give a site a gradient or an asymmetry that the structure's symmetry forbids. Where it makes a site's atoms differ, the largest is given. An NQR line leaves out the hyperfine field of that order, which would split it.", "The remaining notes are on the crystal's structure and ground state.", "Nearly all the compounds of Po from which the hull is built are copies of like elements' compounds, so a missing competing phase is likelier than usual.", "In our tests on oxides, the gap in r²SCAN with a U missed measured ones by 0.5 eV on average, and was about as often too wide as too narrow.", "r²SCAN+U can choose the wrong magnetic order, or give one to a crystal that really has none."], "structure": {"cell": {"a": 5.285, "c": 9.776}, "sites": [["Y", "2b", 0, 0, 0], ["Fe", "2c", "1/3", "2/3", 0.25], ["Po", "2d", "2/3", "1/3", 0.25], ["O", "12i", -0.0018, 0.3551, 0.6363]], "relaxed_in": "r²SCAN+U (U = 2.5 eV on Fe)", "starting_structure": "a guess, made by putting other elements into another crystal's structure, with its cell estimated from like compounds, by learned potentials and a fit to DFT's volumes"}, "values": {"sites": {"Y": {"Vzz_1e21_V_per_m2": -1.51, "asymmetry": 0.0}, "Fe": {"Vzz_1e21_V_per_m2": 1.82, "asymmetry": 0.0}, "Po": {"Vzz_1e21_V_per_m2": 6.81, "asymmetry": 0.0}, "O": {"Vzz_1e21_V_per_m2": 10.7, "asymmetry": 0.58, "Vzz_axis": "towards a neighbouring Po", "isotope": "17O", "quadrupole_coupling_size_MHz": 6.6, "highest_NQR_line_MHz": 1.87}}}, "ground_state": {"method": "r²SCAN+U", "program": "dft", "energy_above_hull_meV_per_atom": 56, "magnetic_order": "antiferromagnetic"}, "notes_on_the_results": {"notes": ["By Löwdin's projections, O's p orbital along the axis of Vzz holds 1.49 electrons, and the two across it 1.79 each on average. These counts move charge from anions to cations, so they compare only between sites with like neighbours, and to about 0.03 electron. In our tests such counts followed large changes of a gradient, but not always those of about 10%."]}, "run_times": {"this_property": ["r²SCAN+U single point with electric field gradients (36 atoms, 96 k-points, spin-polarised): 43 s on 16 vCPUs (Intel Xeon).", "r²SCAN+U single point (36 atoms, 96 k-points, spin-polarised): 61 s on 16 vCPUs (Intel Xeon).", "Together these used 28 vCPU-minutes."]}}